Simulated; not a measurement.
{"material": "Fe(110) on BiOCl(001) (matlockite structure)", "family": "metal films on oxides and halides", "design": {"metal": "Fe(110)", "substrate": "BiOCl(001)"}, "interface": "Fe(110) on BiOCl(001) (matlockite structure)", "metal_structure": "bcc", "model": "A clean film on a clean face, at 0 K. It is strained to a common cell with at least six of its atoms to a layer, and never to a smaller one or a multiple of that, even where the two lattices match, so it usually meets the face at many different sites. The work of adhesion is the work to part them, or twice the metal's surface energy if that is less. The contact angle follows from it by the Young–Dupré equation.", "method": "r²SCAN+rVV10 with PAW at 450 eV, in the DFT code. The learned potential PET-MAD searched for the face's reconstruction and the film's placing, and DFT relaxed the lowest that it found, with the ceramic's lower half held and the film's outer layers rigid. There is no dipole correction. Each material's crystal and surface energy, and an insulator's band edges, were calculated once beforehand, and aren't among this design's timed runs.", "check_against_measurements": {"summary": "The work of adhesion was compared with published wetting, mostly read at second hand (Harding 1970, Ogino 1973, Li 1992, Gladkikh 2015, and others). Nearly all is of liquid drops, whose works were divided by 0.78, the median ratio of the liquids' measured tensions to the calculated surface energies. On 46 pairs, changes were 0.73 J/m² off, against 0.84 for predicting none, but changes of substrate alone were no better than predicting none, and Fe, Co and Ni on silica came out about 1 J/m² too low. So the least change is supported only for a change of metal. A single contact angle, fitted to all pairs, does better, at 0.60. Pairs that reacted in the laboratory were left out, though some are allowed here, such as Ti on MgO. The angle was not scored, and the height and the barrier are unchecked. Three pairs that were found later, on Y₂O₃ and BaTiO₃, were missed by 0.4 to 0.6 J/m², and leave those figures nearly as they are. Only 16 of the listed crystals were compared, so the rest are unchecked, as are films of Sb, Bi and compounds.", "properties": {"work of adhesion": {"bar": "missed, with an error in a change of 0.73 J/m² where at most 0.45 was allowed, and 73% of signs right where 80% were needed", "least_change_taken_as_resolved": "0.8 J/m²"}}, "failed": {"a work of adhesion's change between two substrates": "an error in a change of 0.68 J/m², against a bar of 0.45 and 0.60 for predicting no change"}}, "warnings": ["A barrier below about 1 eV may be no barrier at all, since r²SCAN's Fermi level stops near its own conduction edge, which lies up to 0.8 eV below HSE06's.", "PET-MAD has no spin and distorts iron films, so this placing is little better than random. A defect left in the film can lower the work by about 0.25 J/m².", "The pair was screened for reactions by a potential with no spin, which can miss this metal's.", "There is no spin–orbit coupling, which weakens the bonds of metallic bismuth, and lowers the conduction edge of a compound of lead or bismuth."], "caution": "Some of these results are doubtful; see the notes after them.", "work_of_adhesion_J_per_m2": 0.66, "work_to_part_J_per_m2": 0.66, "work_to_part_before_sides_relax_J_per_m2": 0.71, "work_to_part_by_PET_MAD_J_per_m2": 0.59, "given_back_as_sides_relax_J_per_m2": {"film": 0.02, "ceramic": 0.03}, "contact_angle_degrees": 140, "metal_surface_energy_J_per_m2": 2.84, "ceramic_surface_energy_mean_of_both_faces_J_per_m2": 0.21, "first_layer_above_highest_ceramic_atom_angstrom": 2.19, "first_layer_to_nearest_ceramic_atom": {"Fe–Cl": {"least_angstrom": 2.39, "mean_angstrom": 2.72, "film_atoms": 8, "film_atoms_near_the_least": 7, "near_means_within_angstrom": 0.35}, "Fe–Bi": {"least_angstrom": 3.84, "mean_angstrom": 3.98, "film_atoms": 8, "film_atoms_near_the_least": 7, "near_means_within_angstrom": 0.35}, "Fe–O": {"least_angstrom": 4.92, "mean_angstrom": 5.06, "film_atoms": 8, "film_atoms_near_the_least": 7, "near_means_within_angstrom": 0.35}}, "in_the_top_angstrom_of_a_cell_of_the_bare_face": "1 Cl", "area_angstrom2": 45.3, "film_principal_strains": [0.0212, -0.0372], "angle_as_laid_between_film_shortest_in_plane_bond_and_face_shortest_repeat_degrees": 11.3, "k_mesh": [5, 3, 1], "electron_barrier_with_HSE06_edges_eV": -0.15, "ceramic_HSE06_gap_on_its_mesh_eV": 3.64, "barrier_range_over_the_middle_atoms_eV": 0.28, "barrier_definition": "The bulk's HSE06 conduction edge, lined up on the electrostatic potential at the slab's middle atoms, less the slab's r²SCAN+rVV10 Fermi level. The range is the span of those atoms' line-ups. That span is between single sites of a thin, relaxed slab, and isn't the mean's error. In 173 test designs the innermost atoms alone moved the mean by at most about 0.25 eV.", "bulk_HSE06_and_r2SCAN_edges_seconds_on_16_CPUs": 21, "crystals": ["BiOCl is indexed in P4/nmm, with a = 3.887 Å, c = 7.375 Å, as DFT relaxed it. It started from the Crystallography Open Database's entry 4509949, which PET-MAD relaxed first."], "structure_relaxed_by_PET_MAD": {"cell_angstrom": [[3.887, 3.887, 0.0], [-7.774, 3.887, 0.0], [0.0, 0.0, 31.503]], "elements": ["Cl", "Cl", "Cl", "Bi", "Bi", "Bi", "O", "O", "O", "O", "O", "O", "Bi", "Bi", "Bi", "Cl", "Cl", "Cl", "Cl", "Cl", "Cl", "Bi", "Bi", "Bi", "O", "O", "O", "O", "O", "O", "Bi", "Bi", "Bi", "Cl", "Cl", "Cl", "Fe", "Fe", "Fe", "Fe", "Fe", "Fe", "Fe", "Fe", "Fe", "Fe", "Fe", "Fe", "Fe", "Fe", "Fe", "Fe", "Fe", "Fe", "Fe", "Fe", "Fe", "Fe", "Fe", "Fe", "Fe", "Fe", "Fe", "Fe", "Fe", "Fe", "Fe", "Fe"], "positions_angstrom": [[-1.946, 3.884, 5.5], [-5.833, 3.884, 5.5], [1.941, 3.884, 5.5], [-3.888, 5.828, 6.869], [-0.002, 1.941, 6.869], [-0.002, 5.828, 6.869], [-3.888, 3.884, 8.122], [-3.888, 7.771, 8.122], [-0.002, 3.884, 8.122], [-1.945, 5.828, 8.122], [-5.832, 5.828, 8.122], [-1.945, 1.941, 8.122], [-1.946, 3.884, 9.376], [-5.833, 3.884, 9.376], [1.941, 3.884, 9.376], [-3.887, 5.83, 10.712], [-0.0, 1.943, 10.712], [-3.887, 1.943, 10.712], [-1.95, 3.856, 13.013], [-5.832, 3.85, 13.01], [1.93, 3.862, 13.011], [-3.907, 5.795, 14.25], [-0.013, 1.901, 14.251], [-0.015, 5.791, 14.239], [-3.899, 3.862, 15.561], [-3.899, 7.736, 15.577], [-0.012, 3.836, 15.562], [-1.967, 5.793, 15.561], [-5.842, 5.791, 15.578], [-1.942, 1.905, 15.564], [-1.954, 3.849, 16.772], [-5.832, 3.837, 16.761], [1.92, 3.858, 16.766], [-3.933, 5.809, 18.381], [0.015, 1.853, 18.41], [-0.009, 5.79, 18.032], [-7.837, 9.697, 20.244], [-5.33, 9.268, 20.35], [-5.861, 11.615, 20.441], [-2.565, 6.22, 20.324], [-2.934, 8.712, 20.401], [-7.418, 7.19, 20.32], [-0.47, 8.292, 20.352], [-4.939, 6.771, 20.319], [-8.318, 8.368, 22.118], [-5.98, 7.806, 22.096], [-6.515, 10.192, 22.124], [-3.014, 4.916, 22.176], [-3.57, 7.297, 22.131], [-4.007, 9.793, 22.174], [-1.126, 6.835, 22.071], [-1.534, 9.309, 22.142], [-7.893, 9.76, 23.984], [-5.463, 9.274, 23.984], [-5.949, 11.703, 23.984], [-2.548, 6.359, 23.984], [-3.034, 8.788, 23.984], [-7.407, 7.33, 23.984], [-0.605, 8.302, 23.984], [-4.978, 6.844, 23.984], [-8.864, 8.788, 26.003], [-6.435, 8.302, 26.003], [-6.921, 10.731, 26.003], [-3.52, 5.387, 26.003], [-4.006, 7.816, 26.003], [-4.492, 10.246, 26.003], [-1.577, 7.33, 26.003], [-2.062, 9.76, 26.003]]}, "structure_relaxed_by_DFT": {"cell_angstrom": [[3.887, 3.887, 0.0], [-7.774, 3.887, 0.0], [0.0, 0.0, 31.503]], "elements": ["Cl", "Cl", "Cl", "Bi", "Bi", "Bi", "O", "O", "O", "O", "O", "O", "Bi", "Bi", "Bi", "Cl", "Cl", "Cl", "Cl", "Cl", "Cl", "Bi", "Bi", "Bi", "O", "O", "O", "O", "O", "O", "Bi", "Bi", "Bi", "Cl", "Cl", "Cl", "Fe", "Fe", "Fe", "Fe", "Fe", "Fe", "Fe", "Fe", "Fe", "Fe", "Fe", "Fe", "Fe", "Fe", "Fe", "Fe", "Fe", "Fe", "Fe", "Fe", "Fe", "Fe", "Fe", "Fe", "Fe", "Fe", "Fe", "Fe", "Fe", "Fe", "Fe", "Fe"], "positions_angstrom": [[-1.946, 3.884, 5.5], [-5.833, 3.884, 5.5], [1.941, 3.884, 5.5], [-3.888, 5.828, 6.869], [-0.002, 1.941, 6.869], [-0.002, 5.828, 6.869], [-3.888, 3.884, 8.122], [-3.888, 7.771, 8.122], [-0.002, 3.884, 8.122], [-1.945, 5.828, 8.122], [-5.832, 5.828, 8.122], [-1.945, 1.941, 8.122], [-1.946, 3.884, 9.376], [-5.833, 3.884, 9.376], [1.941, 3.884, 9.376], [-3.887, 5.83, 10.712], [0.0, 1.943, 10.712], [-3.887, 1.943, 10.712], [-1.941, 3.873, 12.903], [-5.823, 3.868, 12.907], [1.94, 3.878, 12.907], [-3.892, 5.819, 14.216], [0.009, 1.917, 14.215], [0.002, 5.812, 14.197], [-3.881, 3.88, 15.47], [-3.886, 7.755, 15.51], [0.0, 3.858, 15.468], [-1.952, 5.809, 15.469], [-5.828, 5.812, 15.51], [-1.93, 1.928, 15.469], [-1.94, 3.868, 16.678], [-5.824, 3.863, 16.728], [1.94, 3.872, 16.728], [-3.861, 5.781, 18.188], [-0.02, 1.938, 18.189], [0.005, 5.814, 17.928], [-7.763, 9.653, 20.317], [-5.345, 9.144, 20.356], [-5.82, 11.598, 20.52], [-2.41, 6.275, 20.346], [-2.898, 8.676, 20.39], [-7.254, 7.235, 20.352], [-0.498, 8.187, 20.348], [-4.856, 6.747, 20.39], [-8.712, 8.679, 22.428], [-6.293, 8.182, 22.409], [-6.79, 10.602, 22.428], [-3.377, 5.266, 22.397], [-3.866, 7.698, 22.414], [-4.353, 10.129, 22.401], [-1.437, 7.212, 22.406], [-1.921, 9.641, 22.414], [-7.746, 9.635, 24.456], [-5.317, 9.15, 24.456], [-5.803, 11.579, 24.456], [-2.402, 6.234, 24.456], [-2.888, 8.664, 24.456], [-7.26, 7.206, 24.456], [-0.458, 8.178, 24.456], [-4.831, 6.72, 24.456], [-8.718, 8.664, 26.475], [-6.289, 8.178, 26.475], [-6.775, 10.607, 26.475], [-3.374, 5.263, 26.475], [-3.86, 7.692, 26.475], [-4.345, 10.121, 26.475], [-1.43, 7.206, 26.475], [-1.916, 9.635, 26.475]]}, "notes_on_the_results": {"known_limit": "The size of a negative barrier is unsure. Such a value says only that this method finds no barrier, with r²SCAN+rVV10's Fermi level above even HSE06's bulk conduction edge. Electrons can then enter the ceramic and bend its bands over 1 to 3 nm, so the value depends on the depth at which it's read, which here is the middle of a thin slab. On TiO₂ and titanates, and less so on NaTaO₃ and WO₃, a negative value may come more from the line-up than from bending, as it depends on which atoms place the edge. Which atoms place the edge correctly wasn't established.", "warnings": ["The ceramic itself would cleave for less than the work of adhesion, at 0.43 J/m²."]}, "run_times": ["search of a film's placings with PET-MAD (68 atoms): 49 s on 16 vCPUs (AMD EPYC).", "r²SCAN+rVV10 relaxation of a slab, 5 runs (32 to 68 atoms): 32 to 1,348 s each on 16 vCPUs (AMD EPYC, Intel Xeon).", "r²SCAN+rVV10 levels of a slab (68 atoms): 135 s on 16 vCPUs (AMD EPYC)."]}